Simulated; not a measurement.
{"formula": "Y2Zn6Sn3", "space_group": "P-62m", "property": "electric field gradients and quadrupole couplings", "method": {"name": "r²SCAN", "program": "dft", "known_error": "In our tests on 74 crystals, 83 quadrupole couplings of various elements lay typically 10% from the measured ones, and within 25% four times in five, though small ones can be far off."}, "notes": ["The gradients are for atoms at rest. Vzz is the tensor's principal value of largest size. A coupling is the size of eQVzz/h, for the isotope's tabulated quadrupole moment Q (Stone, IAEA, INDC(NDS)-0833, 2021). A site's number counts its element's sites in the structure's order.", "Spin–orbit coupling is left out, which can move the gradients at and beside Sn. In our tests it moved some heavy elements' by next to nothing, and Bi's in Bi₂Se₃ by over half.", "The remaining notes are on the crystal's structure and ground state.", "r²SCAN puts grey tin, the reference for Sn, about 0.1 eV per atom too far below white tin, the metal (against the real difference in Mehl et al., arXiv:2010.07168). So a metal's formation energy can be about 0.1 eV too high for each Sn atom, as our fit to measured intermetallics also finds, with a wide scatter. That changes its energy above the hull only where elemental Sn is a competing phase."], "caution": "Some of these results are doubtful; see the notes after them.", "structure": {"cell": {"a": 7.893, "c": 4.171}, "sites": [["Y", "2c", "1/3", "2/3", 0], ["Zn", "3f", 0.1823, 0, 0], ["Zn", "3g", 0.7296, 0, 0.5], ["Sn", "3g", 0.3933, 0, 0.5]], "relaxed_in": "r²SCAN", "starting_structure": "a calculated one from the Alexandria database"}, "values": {"sites": {"Y": {"Vzz_1e21_V_per_m2": -3.01, "asymmetry": 0.0}, "Zn1": {"Vzz_1e21_V_per_m2": -2.66, "asymmetry": 0.27, "Vzz_axis": "at right angles to c", "isotope": "67Zn", "quadrupole_coupling_size_MHz": 7.85, "highest_NQR_line_MHz": 2.32}, "Zn2": {"Vzz_1e21_V_per_m2": -1.67, "asymmetry": 0.81, "Vzz_axis": "at right angles to c", "isotope": "67Zn", "quadrupole_coupling_size_MHz": 4.93, "highest_NQR_line_MHz": 1.35}, "Sn": {"Vzz_1e21_V_per_m2": 6.56, "asymmetry": 0.22}}}, "ground_state": {"method": "r²SCAN", "program": "dft", "energy_above_hull_meV_per_atom": 107, "magnetic_order": "none"}, "notes_on_the_results": {"notes": ["At Y and Sn, a coarser mesh of k-points may change the gradient by up to a quarter, or by 0.04 × 10²¹ V/m² where it is small.", "Where the asymmetry is near 1, Vzz's sign and axis say little."]}, "run_times": {"this_property": ["r²SCAN single point with electric field gradients, 2 runs (11 atoms): 49 s (588 k-points) and 68 s (960 k-points) on 4 vCPUs (Intel Xeon)."]}}